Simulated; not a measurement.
{"formula": "C9H6F3NOS", "space_group": "P2_1", "property": "band gap under pressure", "method": {"name": "r²SCAN+rVV10, from cells of slightly less and more volume with the shape and atoms relaxed, at 0 K", "program": "dft", "known_error": "In our tests of r²SCAN on nine mostly stiff crystals without moments, the gap's dE/d ln V was on average 1.0 eV from the measured one and its dE/dP 7 meV per GPa, though a soft crystal's error per GPa can be many times that."}, "notes": ["Its molecules, chains or layers are only weakly bound to one another, so the modulus, and any slope per GPa, is rough.", "The remaining notes are on the crystal's structure and ground state.", "In a crystal of molecules, the gap in r²SCAN+rVV10 was typically 35 to 45% narrower than by G₀W₀ in our tests."], "structure": {"cell": {"a": 8.86, "b": 5.373, "c": 9.929, "beta": 105.48}, "sites": [["C", "2a", 0.0326, 0, 0.3121], ["C", "2a", 0.1393, 0.5694, 0.9209], ["C", "2a", 0.1554, 0.0168, 0.4505], ["C", "2a", 0.1704, 0.3555, 0.85], ["C", "2a", 0.2312, 0.6321, 0.0534], ["C", "2a", 0.3006, 0.8671, 0.445], ["C", "2a", 0.2943, 0.1987, 0.9149], ["C", "2a", 0.3535, 0.4744, 0.1157], ["C", "2a", 0.3843, 0.2594, 0.0477], ["H", "2a", 0.0818, 0.0674, 0.6153], ["H", "2a", 0.194, 0.2107, 0.4684], ["H", "2a", 0.2076, 0.7981, 0.1061], ["H", "2a", 0.3176, 0.0336, 0.8611], ["H", "2a", 0.4258, 0.5182, 0.2192], ["H", "2a", 0.4802, 0.1384, 0.0994], ["O", "2a", 0.1014, 0.9225, 0.5595], ["N", "2a", 0.0708, 0.3232, 0.7183], ["S", "2a", 0.0209, 0.2229, 0.1835], ["F", "2a", 0.2684, 0.6235, 0.4223], ["F", "2a", 0.3612, 0.9484, 0.3421], ["F", "2a", 0.4131, 0.8864, 0.5653]], "relaxed_in": "r²SCAN+rVV10", "starting_structure": "a measured one from the Crystallography Open Database"}, "values": {"gap_slope_with_pressure_meV_per_GPa": -138, "gap_slope_with_log_volume_eV": 1.55, "least_direct_gap_slope_with_log_volume_eV": 1.52, "hydrostatic_bulk_modulus_GPa": 11.2}, "ground_state": {"method": "r²SCAN+rVV10", "program": "dft", "energy_above_hull_meV_per_atom": 281, "band_gap_eV": 3.61, "magnetic_order": "none"}, "notes_on_the_results": {"notes": ["With 2% less and more volume (steps of 0.02 in ln V), and the shape and atoms relaxed, the pressure changes by +0.25 and −0.20 GPa, which is a bulk modulus of 11.2 GPa. Each 1% of volume changes a by 0.54%, b by 0.22% and c by 0.29%, and the angles too.", "The r²SCAN+rVV10 gap changes by −31 meV when squeezed and by +31 meV when stretched, so dE/d ln V is 1.55 eV and dE/dP is −137.9 meV per GPa.", "The least direct gap changes by −30 meV when squeezed and by +30 meV when stretched, so its dE/d ln V is 1.52 eV and its dE/dP is −135.3 meV per GPa.", "The remaining notes are on the crystal's structure and ground state.", "Its volume ends 8% smaller than in the measured structure from which it began. The calculation leaves out thermal and zero-point expansion."]}, "run_times": {"this_property": ["r²SCAN+rVV10 relaxation in a fixed cell, 7 runs (42 atoms, 96 k-points): from 38 s (1 step) to 2.2 min (9 steps) on 16 vCPUs, summing to 9.4 min.", "r²SCAN+rVV10 single point with band energies, 3 runs (42 atoms, 24 k-points): from 10 s (bands at 35 k-points) to 25 s (bands at 39 k-points) on 16 vCPUs, summing to 56 s.", "Together these used 2.8 vCPU-hours."]}}